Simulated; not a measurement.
{"formula": "PdAu3Zn6", "space_group": "P2_1/m", "property": "relaxed structure and formation energy", "method": {"name": "r²SCAN", "program": "dft", "known_error": "On alloys and other crystals with few anions or none in our tests, it missed measured formation enthalpies by 0.05 eV per atom and volumes by 1.5% on average. Its competing phases and elements may have used any of our builds. Put on one zero, their energies agreed within 0.13 meV per atom in nine of ten, but about one magnetic run in fifty ended in another state."}, "notes": ["A learned potential took the relaxation's first steps, and DFT finished it. No distortion of lower symmetry was looked for, except any that an order of spins or orbitals brings, so the crystal may be unstable against one.", "The values with spin–orbit coupling rest on a further run, with no atom moved. All the others leave it out.", "The hull is built from a list of measured and predicted phases of these elements, in the same method. Most of those were relaxed by a learned potential and then loosely by DFT, which in a few left the potential's cell as it was.", "In our tests the cohesive energies of 22 transition metals missed by 0.4 eV per atom on average, and a compound carries its elements' errors in proportion.", "The states at the Fermi level are averaged over about 0.1 eV.", "A label such as Au1 counts that element's sites, in the structure's order.", "The formation energy is relative to fcc Pd (ferromagnetic in r²SCAN, unlike the real metal; the moments lower that metal by about 10 meV per Pd atom), fcc Au and hcp Zn.", "Our list of phases has no other structure of this formula, so none was compared."], "values": {"formation_energy_eV_per_atom": -0.261, "energy_above_hull_meV_per_atom": 29, "cohesive_energy_eV_per_atom": 2.58, "band_gap_eV": 0.0, "states_at_fermi_level_per_eV_per_atom": 0.26, "unenhanced_sommerfeld_coefficient_mJ_per_K2_per_mol_of_atoms": 0.6, "density_g_per_cm3": 12.04, "volume_Å3_per_atom": 15.03, "magnetic_order": "none", "formation_energy_with_spin_orbit_eV_per_atom": -0.269, "band_gap_with_spin_orbit_eV": 0.0, "states_at_fermi_level_with_spin_orbit_per_eV_per_atom": 0.26, "dimensions_of_bonding": 3, "is_polar": false, "nearest_neighbours_Å": {"Pd–Zn": 2.63, "Au–Zn": 2.69, "Zn–Zn": 2.7}, "neighbours": {"Pd": "8 Zn at 2.63 to 2.72 Å, 2 Au at 2.86 and 2.93 Å and 2 Pd at 2.91 Å [anticuboctahedron]", "Au1": "9 Zn at 2.69 to 2.88 Å, 1 Pd at 2.93 Å and 2 Au at 2.94 Å [anticuboctahedron]", "Au2": "11 Zn at 2.71 to 2.82 Å and 1 Au at 2.95 Å [anticuboctahedron]", "Au3": "8 Zn at 2.69 to 2.88 Å, 1 Pd at 2.86 Å and 3 Au (2 at 2.94 and 1 at 2.95 Å) [anticuboctahedron]", "Zn1": "7 Au at 2.71 to 2.82 Å and 5 Zn at 2.73 to 2.91 Å [anticuboctahedron]", "Zn2": "1 Pd at 2.63 Å, 4 Au (1 at 2.69, 2 at 2.71 and 1 at 2.77 Å) and 7 Zn at 2.71 to 2.88 Å [anticuboctahedron]", "Zn3": "1 Pd at 2.63 Å, 5 Au at 2.69 to 2.88 Å and 6 Zn (3 at 2.71, 2 at 2.87 and 1 at 3.01 Å) [anticuboctahedron]", "Zn4": "8 Zn at 2.71 to 2.87 Å and 4 Au (1 at 2.74, 1 at 2.75 and 2 at 2.80 Å) [anticuboctahedron]", "Zn5 and Zn6": "3 Pd at 2.64 to 2.72 Å, 5 Zn at 2.70 to 3.01 Å and 4 Au at 2.72 to 2.88 Å [anticuboctahedron]"}, "lowest_mixture_of_other_formulas": [{"formula": "AuZn", "space_group": "P2_13", "share_of_atoms": 0.6, "formation_energy_eV_per_atom": -0.232, "structure_is_by_analogy": true}, {"formula": "PdZn3", "space_group": "I4/mmm", "share_of_atoms": 0.4, "formation_energy_eV_per_atom": -0.376, "structure_is_from": "the Materials Project"}], "energy_above_that_mixture_meV_per_atom": 29}, "structure": {"cell": {"a": 7.434, "b": 4.47, "c": 9.71, "beta": 111.36}, "sites": [["Pd", "2e", 0.1201, 0.25, 0.0762], ["Au", "2e", 0.3338, 0.25, 0.8758], ["Au", "2e", 0.7046, 0.25, 0.4804], ["Au", "2e", 0.9161, 0.25, 0.2755], ["Zn", "2e", 0.1103, 0.25, 0.5723], ["Zn", "2e", 0.304, 0.25, 0.364], ["Zn", "2e", 0.5002, 0.25, 0.1767], ["Zn", "2e", 0.5048, 0.25, 0.6678], ["Zn", "2e", 0.7274, 0.25, 0.9756], ["Zn", "2e", 0.9192, 0.25, 0.7864]], "relaxed_in": "r²SCAN", "before_relaxation": {"source": "a calculated one from the Alexandria database", "space_group": "P2_1/m", "cell": {"a": 7.471, "b": 4.517, "c": 9.917, "beta": 110.76}, "sites": [["Pd", "2e", 0.1178, 0.25, 0.0749], ["Au", "2e", 0.3331, 0.25, 0.8758], ["Au", "2e", 0.7029, 0.25, 0.4812], ["Au", "2e", 0.9136, 0.25, 0.2755], ["Zn", "2e", 0.1077, 0.25, 0.5713], ["Zn", "2e", 0.3012, 0.25, 0.3599], ["Zn", "2e", 0.4985, 0.25, 0.1757], ["Zn", "2e", 0.5023, 0.25, 0.6669], ["Zn", "2e", 0.7264, 0.25, 0.9764], ["Zn", "2e", 0.9189, 0.25, 0.7879]]}}, "notes_on_the_results": {"notes": ["The AuZn in the mixture lies 10 meV per atom below a measured form, which is in space group Pm-3m (COD 1510322).", "No lower state came from starting with parallel spins."]}, "run_times": {"relaxation_and_ground_state": ["The learned potential PET-MAD, first guess at the structure, which DFT may not use (20 atoms): 13 s on 4 vCPUs (AMD EPYC).", "r²SCAN single point (20 atoms, 36 k-points, spin-polarised): 36 s on 4 vCPUs (Intel Xeon).", "r²SCAN single point, 4 runs (20 atoms): from 20 s (120 k-points, light settings) to 53 s (320 k-points) on 16 vCPUs (Intel Xeon), summing to 2.2 min.", "r²SCAN relaxation, 2 runs (20 atoms): 37 s (120 k-points, 6 steps) and 88 s (320 k-points, 5 steps) on 16 vCPUs (Intel Xeon).", "r²SCAN single point with band energies (20 atoms, 144 k-points, bands at 234 k-points): 55 s on 16 vCPUs (Intel Xeon).", "r²SCAN single point with density of states (20 atoms, 60 k-points, 480-point k-mesh for the density of states): 43 s on 16 vCPUs (Intel Xeon).", "r²SCAN+SOC single point with density of states (20 atoms, 60 k-points, 480-point k-mesh for the density of states): 1.9 min on 16 vCPUs (Intel Xeon).", "Together these used 2.1 vCPU-hours."]}}